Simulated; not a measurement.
{"material": "amorphous SiO₂/largely crystalline HfO₂ with an oxide layer of 50% Lu and 50% Mg", "family": "dipole layers between amorphous silica and largely crystalline hafnia", "design": {"dopant": "Mg", "codopant": "Lu", "share": 50}, "added_cations_1e14_per_cm2": {"Lu": 3.63, "Mg": 3.63}, "method": "Learned potentials made this structure. NEP89 quenched the two films, and PET-MAD relaxed them, and then, with every mass set to 25 u, melted the middle of the stack at 5000 K, held it at 3200 K for 4.5 ps, cooled it to 1400 K in 9 ps and then to 100 K, and relaxed it. r²SCAN at 500 eV (PAW, Γ point, dipole correction) then relaxed it for up to 12 steps, towards 0.12 eV/Å. Atoms tagged 0 stayed where the potentials put them, and those tagged 2 moved as one body. The undoped stacks' and crystalline oxides' values were calculated beforehand in the DFT code, with the same PAW files. A threshold shift is the vacuum step of a blank, which is the same stack with a layer of HfO₂, less this stack's.", "check_against_measurements": "This method missed its check: for six elements, differences between mean shifts were 0.32 V off, where 0.25 was allowed and predicting no change gives 0.44. That supports a large change's direction, and not its size. The other quantities are unchecked. No measured shift was compared for Lu.", "limits": "There is no silicon channel, gate metal or fixed charge, and the layer was put at the interface by hand. The potentials have no explicit long-range electrostatics. PET-MAD's energies favour large dipoles more than r²SCAN's do, so it probably exaggerates differences between layers. The slab's free faces can set its gap. The melt's height is fixed by an assumed volume for each oxide, which the added thickness mostly repeats.", "note": "This is one small glass. Its step scatters from glass to glass by 0.6 to 1.2 V, depending on the layer, so only the mean of many is a prediction. A state's shares are as the DFT code divides it among the atoms, and another division would give other shares.", "zero_of_the_shifts": "The blank only adds HfO₂ to HfO₂, which should shift nothing, yet its vacuum step lies 0.26 ± 0.05 V from that of the stack with no layer, for an unknown cause. So the zero of these shifts is unsure by about that much, and those from the blank were mostly more negative than the measured ones.", "threshold_shift_of_all_cells_V": {"mean": -0.289, "standard_error": 0.077, "cells": 128, "mean_from_the_stack_with_no_layer": -0.025}, "r2SCAN": {"vacuum_step_hafnia_less_silica_eV": -1.567, "slab_gap_eV": 4.231, "highest_filled_state_shares": {"O": 0.93, "Si": 0.05, "Hf": 0.0, "Mg": 0.02, "Lu": 0.0}, "lowest_empty_state_shares": {"O": 0.43, "Si": 0.0, "Hf": 0.54, "Mg": 0.01, "Lu": 0.02}, "threshold_shift_V": -0.026, "largest_force_left_eV_per_angstrom": 0.094, "dopants": {"Lu": {"effective_coordination_number": 5.41, "oxygen_bond_angstrom": 2.189, "share_of_its_oxygens_on_Si": 0.38, "share_of_its_oxygens_on_Hf": 0.86}, "Mg": {"effective_coordination_number": 4.32, "oxygen_bond_angstrom": 2.021, "share_of_its_oxygens_on_Si": 0.41, "share_of_its_oxygens_on_Hf": 0.76}}, "Si_O_Si_bridges": 42, "oxygens_on_one_Si": 12, "O_O_bonds": 0}, "structure_from_the_learned_potentials": {"cell_angstrom": [10.5, 10.5, 28.0], "elements": "O O O Si O O Si O O Si Si Si O O Si Si O Si O Si O Si Si Si O O Si O Si O O O Si Si O O Si O O Si O O Si O O O O O O O O O O Si O Si Si O O Si O O O O O O O O Si O O O O O O O Hf Hf Hf Hf Hf Hf O Hf O Hf O O O O Hf O Hf O O O Hf O O Hf O O O O O O Hf Hf O O O O Hf Hf O O O O O O O O O O Hf O O O O O Hf Hf Hf Hf O Hf O Hf O O O O O Hf Mg O O Lu O Mg O O Lu O Lu Mg O O Mg O Lu O", "tags": "100100001000001110111101111100100010100001000010111100110001100001110101211222212111111212221122221122111111212121212111212221212211222212121221111111111111111111", "positions_angstrom": [[10.37, 9.006, 11.216], [1.394, 6.51, 7.265], [8.62, 4.161, 5.008], [9.609, 7.673, 10.674], [8.257, 10.079, 8.547], [5.277, 7.773, 5.479], [3.845, 8.242, 6.047], [9.301, 0.424, 6.446], [5.675, 8.79, 9.465], [4.896, 7.31, 8.758], [1.675, 0.043, 8.633], [8.517, 4.153, 8.136], [9.757, 8.275, 7.179], [2.667, 0.768, 7.596], [7.02, 1.771, 10.774], [4.259, 1.985, 11.464], [10.427, 3.491, 12.495], [6.628, 7.547, 6.333], [4.423, 6.653, 10.162], [0.964, 10.13, 11.534], [3.235, 3.0, 12.136], [7.196, 9.38, 9.695], [4.367, 3.67, 6.05], [3.548, 9.748, 12.978], [8.461, 2.304, 11.361], [9.595, 6.482, 11.785], [6.762, 5.536, 13.595], [5.774, 6.111, 12.435], [2.022, 5.938, 5.882], [6.277, 7.185, 7.9], [7.047, 0.152, 10.717], [3.202, 4.806, 5.916], [3.911, 0.792, 6.586], [8.727, 9.536, 7.097], [4.122, 2.064, 9.824], [3.847, 7.892, 7.651], [9.603, 2.07, 12.56], [3.892, 2.138, 5.628], [4.679, 3.568, 7.64], [0.535, 7.675, 7.986], [0.061, 2.708, 6.176], [6.141, 4.565, 14.768], [7.195, 4.681, 5.678], [7.486, 8.92, 6.266], [1.434, 8.998, 8.229], [0.747, 5.16, 5.166], [8.997, 1.842, 14.022], [3.81, 9.864, 5.805], [10.471, 7.137, 9.405], [6.592, 2.412, 9.328], [7.549, 6.814, 14.237], [1.966, 9.493, 12.645], [7.202, 4.192, 7.216], [10.064, 4.243, 5.827], [8.092, 8.163, 10.342], [4.504, 6.929, 11.821], [5.148, 2.332, 8.568], [7.341, 6.294, 5.617], [0.371, 0.977, 8.432], [2.753, 6.075, 14.009], [1.887, 0.039, 10.248], [2.702, 7.331, 5.293], [9.688, 4.899, 7.279], [8.979, 2.593, 8.252], [5.714, 4.137, 5.2], [3.014, 7.33, 14.963], [3.191, 6.234, 12.448], [8.352, 4.794, 9.565], [9.943, 1.676, 7.301], [4.455, 8.457, 12.421], [5.21, 1.019, 7.582], [4.037, 0.509, 12.115], [9.914, 0.879, 22.992], [9.85, 1.973, 19.146], [6.102, 2.051, 15.772], [1.165, 3.272, 20.976], [2.918, 4.69, 21.458], [1.165, 2.027, 22.564], [8.171, 7.272, 22.567], [9.944, 5.65, 17.484], [6.417, 4.691, 21.457], [4.549, 3.307, 15.651], [3.377, 4.681, 14.595], [8.244, 8.332, 18.897], [10.048, 7.844, 14.707], [6.593, 0.425, 17.123], [4.469, 10.017, 17.229], [8.176, 8.521, 20.985], [6.353, 4.481, 19.336], [1.167, 5.8, 21.177], [9.918, 9.936, 21.47], [1.168, 8.522, 20.984], [1.036, 3.15, 18.862], [1.058, 6.945, 17.147], [9.921, 8.568, 22.947], [2.916, 8.57, 22.94], [8.166, 2.025, 22.562], [2.914, 3.322, 22.933], [1.455, 1.601, 17.628], [8.114, 2.999, 18.821], [9.915, 3.321, 22.938], [4.666, 0.552, 21.174], [10.029, 9.655, 19.32], [6.347, 1.937, 18.743], [6.447, 9.73, 19.102], [3.58, 9.954, 14.603], [4.634, 8.535, 18.802], [9.694, 6.07, 13.847], [4.668, 5.804, 21.169], [1.096, 4.419, 17.352], [6.414, 3.321, 22.928], [2.899, 4.143, 19.307], [2.914, 9.938, 21.467], [6.401, 5.921, 17.731], [2.921, 6.127, 22.986], [3.036, 7.179, 18.846], [8.168, 0.548, 21.178], [9.85, 4.47, 19.242], [8.371, 9.655, 17.284], [8.349, 1.747, 17.056], [2.916, 0.882, 22.989], [8.052, 4.685, 13.074], [1.164, 0.55, 21.179], [4.664, 3.278, 20.974], [6.416, 9.939, 21.466], [1.374, 9.614, 16.905], [6.418, 6.128, 22.985], [5.156, 7.388, 17.063], [8.172, 3.272, 20.976], [8.169, 5.801, 21.174], [2.882, 0.634, 16.519], [4.757, 3.239, 18.89], [4.665, 2.027, 22.558], [4.669, 7.274, 22.564], [9.917, 6.126, 22.99], [9.918, 4.687, 21.462], [2.911, 2.114, 15.067], [1.168, 7.273, 22.568], [4.688, 4.633, 17.28], [6.419, 8.57, 22.938], [2.881, 9.641, 19.362], [4.667, 8.526, 20.982], [6.414, 0.881, 22.987], [1.3, 8.301, 18.801], [2.702, 5.629, 17.693], [9.522, 4.952, 15.492], [0.214, 0.925, 12.175], [8.099, 8.4, 15.507], [6.437, 9.644, 15.548], [8.983, 4.518, 11.286], [8.106, 7.006, 17.16], [9.924, 7.159, 18.991], [1.866, 3.362, 13.56], [3.993, 2.169, 17.371], [10.087, 0.49, 17.678], [1.299, 8.11, 15.585], [5.85, 2.291, 11.792], [7.932, 4.408, 17.372], [4.675, 8.65, 15.615], [6.484, 7.174, 19.238], [8.004, 3.212, 15.327], [1.198, 5.591, 13.864]]}, "structure_after_r2SCAN": {"cell_angstrom": [10.5, 10.5, 28.0], "elements": "O O O Si O O Si O O Si Si Si O O Si Si O Si O Si O Si Si Si O O Si O Si O O O Si Si O O Si O O Si O O Si O O O O O O O O O O Si O Si Si O O Si O O O O O O O O Si O O O O O O O Hf Hf Hf Hf Hf Hf O Hf O Hf O O O O Hf O Hf O O O Hf O O Hf O O O O O O Hf Hf O O O O Hf Hf O O O O O O O O O O Hf O O O O O Hf Hf Hf Hf O Hf O Hf O O O O O Hf Mg O O Lu O Mg O O Lu O Lu Mg O O Mg O Lu O", "tags": "100100001000001110111101111100100010100001000010111100110001100001110101211222212111111212221122221122111111212121212111212221212211222212121221111111111111111111", "positions_angstrom": [[10.273, 9.005, 11.14], [1.394, 6.51, 7.265], [8.62, 4.161, 5.008], [9.56, 7.646, 10.589], [8.257, 10.079, 8.547], [5.277, 7.773, 5.479], [3.845, 8.242, 6.047], [9.301, 0.424, 6.446], [5.64, 8.778, 9.468], [4.896, 7.31, 8.758], [1.675, 0.043, 8.633], [8.517, 4.153, 8.136], [9.757, 8.275, 7.179], [2.667, 0.768, 7.596], [6.988, 1.719, 10.758], [4.233, 1.978, 11.419], [10.416, 3.465, 12.304], [6.628, 7.547, 6.333], [4.363, 6.61, 10.088], [0.918, 10.071, 11.468], [3.255, 3.027, 12.096], [7.171, 9.36, 9.664], [4.367, 3.67, 6.05], [3.482, 9.722, 12.844], [8.439, 2.246, 11.301], [9.553, 6.435, 11.661], [6.717, 5.54, 13.422], [5.715, 6.08, 12.278], [2.022, 5.938, 5.882], [6.277, 7.185, 7.9], [7.021, 0.104, 10.714], [3.202, 4.806, 5.916], [3.911, 0.792, 6.586], [8.727, 9.536, 7.097], [4.097, 2.08, 9.792], [3.847, 7.892, 7.651], [9.616, 2.043, 12.447], [3.892, 2.138, 5.628], [4.679, 3.568, 7.64], [0.535, 7.675, 7.986], [0.061, 2.708, 6.176], [6.07, 4.623, 14.609], [7.195, 4.681, 5.678], [7.486, 8.92, 6.266], [1.434, 8.998, 8.229], [0.747, 5.16, 5.166], [9.073, 1.852, 13.931], [3.81, 9.864, 5.805], [10.472, 7.102, 9.375], [6.584, 2.389, 9.329], [7.497, 6.837, 14.016], [1.906, 9.382, 12.555], [7.202, 4.192, 7.216], [10.064, 4.243, 5.827], [8.042, 8.11, 10.265], [4.449, 6.917, 11.716], [5.148, 2.332, 8.568], [7.341, 6.294, 5.617], [0.371, 0.977, 8.432], [2.677, 6.102, 13.846], [1.88, 0.014, 10.235], [2.702, 7.331, 5.293], [9.688, 4.899, 7.279], [8.979, 2.593, 8.252], [5.714, 4.137, 5.2], [2.962, 7.374, 14.762], [3.119, 6.234, 12.293], [8.3, 4.824, 9.535], [9.943, 1.676, 7.301], [4.423, 8.442, 12.334], [5.21, 1.019, 7.582], [3.941, 0.487, 11.987], [9.862, 0.899, 22.668], [9.807, 2.014, 18.845], [6.054, 2.069, 15.475], [1.113, 3.292, 20.653], [2.866, 4.71, 21.134], [1.113, 2.047, 22.24], [8.119, 7.292, 22.244], [9.898, 5.7, 17.206], [6.365, 4.711, 21.133], [4.493, 3.304, 15.402], [3.285, 4.724, 14.465], [8.184, 8.359, 18.582], [9.987, 7.92, 14.443], [6.526, 0.457, 16.836], [4.453, 10.029, 16.97], [8.124, 8.541, 20.661], [6.31, 4.507, 19.029], [1.115, 5.82, 20.853], [9.866, 9.956, 21.146], [1.117, 8.541, 20.66], [0.991, 3.196, 18.544], [0.993, 6.994, 16.84], [9.869, 8.588, 22.623], [2.864, 8.59, 22.616], [8.114, 2.045, 22.238], [2.863, 3.342, 22.609], [1.401, 1.656, 17.323], [8.065, 3.02, 18.522], [9.864, 3.341, 22.614], [4.614, 0.571, 20.85], [9.968, 9.686, 19.003], [6.299, 1.968, 18.436], [6.405, 9.75, 18.812], [3.497, 9.982, 14.45], [4.588, 8.544, 18.497], [9.641, 6.122, 13.68], [4.616, 5.824, 20.845], [1.054, 4.466, 17.036], [6.362, 3.341, 22.604], [2.847, 4.178, 18.991], [2.863, 9.958, 21.143], [6.361, 5.938, 17.418], [2.869, 6.147, 22.662], [2.98, 7.213, 18.52], [8.117, 0.568, 20.854], [9.804, 4.504, 18.927], [8.298, 9.7, 16.98], [8.289, 1.782, 16.773], [2.864, 0.901, 22.665], [7.995, 4.648, 12.943], [1.112, 0.569, 20.856], [4.612, 3.298, 20.65], [6.364, 9.959, 21.142], [1.304, 9.654, 16.635], [6.366, 6.148, 22.661], [5.12, 7.402, 16.762], [8.12, 3.292, 20.652], [8.117, 5.821, 20.85], [2.839, 0.632, 16.284], [4.714, 3.27, 18.594], [4.613, 2.047, 22.234], [4.618, 7.294, 22.24], [9.865, 6.146, 22.666], [9.866, 4.707, 21.138], [2.846, 2.115, 14.841], [1.116, 7.293, 22.245], [4.648, 4.646, 17.002], [6.367, 8.59, 22.614], [2.827, 9.685, 19.033], [4.616, 8.546, 20.658], [6.362, 0.901, 22.663], [1.24, 8.34, 18.484], [2.665, 5.669, 17.352], [9.485, 4.949, 15.259], [0.221, 0.888, 12.111], [8.04, 8.48, 15.208], [6.365, 9.707, 15.226], [8.996, 4.465, 11.197], [8.063, 7.042, 16.851], [9.867, 7.192, 18.7], [1.794, 3.393, 13.439], [3.964, 2.164, 17.104], [10.031, 0.537, 17.37], [1.235, 8.193, 15.297], [5.825, 2.226, 11.787], [7.874, 4.431, 17.077], [4.648, 8.667, 15.353], [6.441, 7.184, 18.93], [7.941, 3.251, 15.093], [1.125, 5.643, 13.692]]}, "run_times": ["melt and quench of 2 cells with the learned potential PET-MAD, 64 runs (162 atoms): 2,270 to 4,951 s each on 4 vCPUs (AMD EPYC, Intel Xeon).", "r²SCAN relaxation, 128 runs (162 atoms): 87 to 965 s each on 16 vCPUs (AMD EPYC, Intel Xeon).", "HSE06 single point, 4 runs (162 atoms): 624 to 1,263 s each on 16 vCPUs (AMD EPYC, Intel Xeon)."]}